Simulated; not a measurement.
{"formula": "Sc2Zr3Ni4", "space_group": "P2_1/c", "property": "electric field gradients and quadrupole couplings", "method": {"name": "r²SCAN", "program": "our DFT code", "known_error": "In our tests on 74 crystals, 83 quadrupole couplings of various elements lay typically 10% from the measured ones, and within 25% four times in five, though small ones can be far off."}, "notes": ["The gradients are for atoms at rest. Vzz is the tensor's principal value of largest size. A coupling is the size of eQVzz/h, for the isotope's tabulated quadrupole moment Q (Stone, IAEA, INDC(NDS)-0833, 2021). A site's number counts its element's sites in the structure's order."], "caution": "Some of these results are doubtful; see the notes after them.", "values": {"sites": {"Sc": {"Vzz_1e21_V_per_m2": 0.9, "asymmetry": 0.73, "Vzz_axis": "at 55° to its shortest bond (to Ni)", "isotope": "45Sc", "quadrupole_coupling_size_MHz": 4.78, "highest_NQR_line_MHz": 0.967}, "Zr1": {"Vzz_1e21_V_per_m2": -1.92, "asymmetry": 0.82, "isotope": "91Zr", "quadrupole_coupling_size_MHz": 8.19, "highest_NQR_line_MHz": 2.23}, "Zr2": {"Vzz_1e21_V_per_m2": 3.26, "asymmetry": 0.53, "isotope": "91Zr", "quadrupole_coupling_size_MHz": 13.9, "highest_NQR_line_MHz": 3.96}, "Ni1": {"Vzz_1e21_V_per_m2": 5.57, "asymmetry": 0.46, "isotope": "61Ni", "quadrupole_coupling_size_MHz": 21.8, "highest_NQR_line_MHz": 11.3}, "Ni2": {"Vzz_1e21_V_per_m2": 5.46, "asymmetry": 0.84, "isotope": "61Ni", "quadrupole_coupling_size_MHz": 21.4, "highest_NQR_line_MHz": 11.9}}}, "structure": {"cell": {"a": 7.834, "b": 6.544, "c": 6.506, "beta": 109.29}, "sites": [["Sc", "4e", 0.3099, 0.1836, 0.433], ["Zr", "2a", 0, 0, 0], ["Zr", "4e", 0.2705, 0.6734, 0.2786], ["Ni", "4e", 0.0015, 0.126, 0.6257], ["Ni", "4e", 0.4338, 0.5322, 0.6605]], "relaxed_in": "r²SCAN", "starting_structure": "a calculated one from the Alexandria database"}, "ground_state": {"method": "r²SCAN", "program": "our DFT code", "energy_above_hull_meV_per_atom": 80, "magnetic_order": "none"}, "notes_on_the_results": {"notes": ["The gradient at Ni1 and Ni2 is less sure than the known error says. In our repeats of gradients over 0.3 × 10²¹ V/m² that passed our other checks, our DFT code's and VASP's sizes differed by over a quarter at 17 of 48 sites of Ni and 12 of 44 of Ir, against 4% of all others.", "At Zr1, Zr2, Ni1 and Ni2, a coarser mesh of k-points may change the gradient by up to a quarter, or by 0.04 × 10²¹ V/m² where it is small.", "Where the asymmetry is near 1, Vzz's sign and axis say little."]}, "run_times": {"this_property": ["Our DFT code, r²SCAN single point with electric field gradients, 2 runs (18 atoms): 37 s (280 k-points) and 89 s (630 k-points) on 16 vCPUs (Intel Xeon)."]}}